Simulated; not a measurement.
{"formula": "LiBr", "space_group": "Fm-3m", "property": "band gap", "method": {"name": "HSE06, without phonons or spin–orbit coupling, but for the values that name the coupling", "program": "dft"}, "notes": ["The change that spin–orbit coupling makes to the gap is from HSE06 made self-consistent with it.", "Coordinates of k are in the reciprocal axes of the conventional cell.", "The remaining notes are on the crystal's structure and ground state.", "A real form can lie above another if it is made at high pressure or temperature. DFT can also misrank two forms, as r²SCAN puts rutile above anatase, and hcp Co above bcc."], "caution": "The crystal's structure or ground state is in some doubt; see the notes after the results.", "values": {"band_gap_eV": 6.21, "gap_type": "direct", "valence_top_at": "Γ", "conduction_bottom_at": "Γ", "least_direct_gap_eV": 6.21, "band_gap_with_spin_orbit_eV": 6.02, "least_direct_gap_with_spin_orbit_eV": 6.02}, "measured": ["The measured band gap is 7.6 eV, at an unstated temperature, taken here to be of the form with space group Fm-3m (quoted by Aguado et al., arXiv:cond-mat/9809176, 1998).", "The measured optical gap is 7.2 eV, at an unstated temperature, from the lowest absorption peak, taken here to be of the form with space group Fm-3m (quoted by Onishi and Fu, arXiv:2406.06783, 2024).", "A measured gap includes the effects of vibrations and of spin–orbit coupling, which usually narrow it, and an optical one is lower again by the exciton's binding. Where the gap is indirect, a value that isn't said to be direct or indirect may be the lowest direct gap.", "A measured optical gap includes the effect of vibrations, which usually narrow it, by as much as 1 eV in the widest gaps. The exciton's binding lowers it too, and only some calculations include that. It can lie above a calculated one where the gap is indirect or forbidden, or where it is read from a Tauc plot, which depends on the kind of transition that is assumed.", "Measured: band gap 7.6 eV (NaCl structure).", "Measured: band gap 7.95 eV (NaCl structure).", "Measured: band gap 7.6 eV.", "Measured: optical gap 7.2 eV (lowest absorption peak)."], "structure": {"cell": {"a": 5.48}, "sites": [["Li", "4a", 0, 0, 0], ["Br", "4b", 0.5, 0.5, 0.5]], "relaxed_in": "r²SCAN", "starting_structure": "a measured one from the Crystallography Open Database"}, "ground_state": {"method": "r²SCAN", "program": "dft", "energy_above_hull_meV_per_atom": 7, "band_gap_eV": 5.87, "magnetic_order": "none"}, "notes_on_the_results": {"notes": ["The valence bands are as high at a point near k = (0.13, 0.13, 0), to within 0.01 eV.", "The remaining notes are on the crystal's structure and ground state.", "The crystal lies 7 meV per atom above another structure of this formula, one from the Materials Project in space group P6_3mc.", "The competing phase LiBr in space group P6_3mc has its ions in tetrahedra, and isn't the usual form, which is rock salt."], "on_the_method": {"known_error": "In our tests on 19 halides to which it gave over 6 eV, HSE06 was 2 eV narrower than the measured gap on average."}}, "run_times": {"this_property": ["HSE06 single point with band energies (2 atoms, 5×5×5 k-mesh, bands at 2 k-points): 5 s on 16 vCPUs (AMD EPYC).", "r²SCAN+SOC single point with band energies (2 atoms, 5×5×5 k-mesh, with a search for the band edges over many further k-points): 4 s on 4 vCPUs (AMD EPYC).", "HSE06+SOC single point with band energies (2 atoms, 5×5×5 k-mesh, bands at 1 k-point): 7 s on 16 vCPUs (AMD EPYC).", "Together these used 3.5 vCPU-minutes."]}}